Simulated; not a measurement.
{"property": "adsorption energy beyond DFT", "adsorbate": "H2O", "adsorbate_name": "water", "adsorbate_formula": "H2O", "surface": "Mo(110), with half a layer of O in threefold hollows (2×1)", "series": ["Adsorption of the hydrides of C, N, O and F on Mo(110), with half a layer of O in threefold hollows (2×1), changing the element", "Adsorption of water and the alcohols, ROH, on Mo(110), with half a layer of O in threefold hollows (2×1), changing the group R", "Adsorption of oxidants on Mo(110), with half a layer of O in threefold hollows (2×1), changing the oxidant", "Adsorption of H2O on metals with adsorbed O, changing the metal, with its usual cover of O", "Adsorption of H2O on the metals, nitrides and oxides that meet in selective deposition, changing the surface"], "definition": "The energy of the slab with one adsorbate, less those of the relaxed clean slab and the free adsorbate, so that a negative one means binding. It has no zero-point, thermal or spin–orbit term.", "slab": "The slab was cut from the bulk crystal, with 4 atomic layers. The lowest 2 are held at the bulk's places. Its cell has 64 Mo and 8 O, and one adsorbate on one side, which is 0.89 per nm².", "structures": "A value beyond DFT is from single points on r²SCAN+rVV10's lattice and structures, and not at its own minimum. The structure with the adsorbate is the lowest found in which it stays whole, from poses that learned potentials proposed. Its O is bonded to 1 Mo of the surface.", "methods": {"RPA": "Exact exchange and the RPA's correlation on PBEsol's orbitals, with PAW, cutoffs of 570 eV for the orbitals and 200 eV for the response, and the DFT code's own corrections for that cutoff and for the mesh. It takes the whole slab, without spin, in a cell 22 Å high, with a shifted 2×2 mesh, and the free adsorbate in a box. The slab has Fermi–Dirac smearing of 0.1 eV.", "the functionals": "Plane-wave PAW DFT, with a dipole correction and Gaussian smearing of 0.2 eV, extrapolated to none. r²SCAN+rVV10 relaxed the slabs at a cutoff of 570 eV with a Γ-centred 3×3 mesh. rev-vdW-DF2, vdW-DF2 and RPBE each relaxed the lowest structure and its references again, with no search of its own (so a looser form may be lower in it) and with the slab scaled to its own lattice, at 510 eV (570 for vdW-DF2). The free adsorbate is in a box, at Γ with 0.01 eV of smearing. The DFT code's cutoffs are the middle of a smooth edge, and its single points have its search for lower electronic states. The slab's runs have no spin."}, "known_errors": {"beyond DFT": "This sort of face and adsorbate is unchecked against measurements. Against 16 measured energies of NH₃ and small organic molecules on Cu, Ag, Au and Pt, RPA erred by 0.12 eV (18%) on average, and missed our marks for changes between like cases; r²SCAN+rVV10 erred by 0.22 eV (31%) in the same cases. In tests of convergence alone, a finer mesh or a higher response cutoff moved the RPA by 0.01 eV (1%) on average.", "the functionals": "This sort of face wasn't checked against measurements. On others r²SCAN+rVV10 mostly bound small adsorbates too strongly, with mean errors of 23% for atoms, radicals and CO on bare metals, 31% for other molecules there and 41% on bare conducting compounds. Against the RPA on its own structures, on Cu, Ru, Mo and TiN, r²SCAN+rVV10 bound molecules more strongly by 0.42 eV on average (44%, in 38 cases), and atoms and radicals by 0.45 eV (12%, in 17). rev-vdW-DF2 did so by 21% and 13%. In 70 random cases, two searches that were at least as thorough as this one differed by over 0.05 eV in five (by up to 1.2 eV, or about 50%), and in a sixth only one of them found a minimum with the molecule whole. So a lower structure is missed in a few per cent or more. In 25 cases, 1.3 to 2 times the area moved the energy by 0.02 eV on average (1%), and 0.19 at most. On ten metallic faces two more held layers moved CO's and O's energies by 0.06 eV on average (2%), and by 0.13 at most."}, "notes": ["The pattern of O is borrowed from W(110)."], "adsorption_energy_eV": {"RPA": -0.59, "r²SCAN+rVV10": -0.78, "rev-vdW-DF2": -0.67, "vdW-DF2": -0.55, "RPBE": -0.23}, "agreement": "All the methods agree on the sign.", "structure": {"about": "In Å, from the slab's nearest atom, with z along the outward normal.", "cell_ang": [[10.891, 0.0, 0.0], [-3.63, 10.268, 0.0], [0.0, 0.0, 25.0]], "adsorbate": ["O -2.06 -1.00 1.13", "H -1.21 -0.72 1.51", "H -2.31 -1.84 1.53"], "nearest_atoms_of_the_slab": ["O 0.00 0.00 0.00", "Mo -1.53 -0.93 -1.12", "O -4.61 -2.62 -0.03", "Mo -4.12 -0.99 -1.17", "O 0.81 -2.61 -0.02", "Mo -3.20 -3.57 -1.17", "O -0.99 2.51 -0.04", "Mo -2.40 1.69 -1.24", "Mo -0.60 -3.45 -1.22", "Mo 1.35 -0.99 -1.15", "O -5.53 -0.05 -0.04"]}, "run_times": ["the RPA on PBEsol's orbitals, in the DFT code, 2 runs (72 to 75 atoms): 186 to 189 s each on one H200.", "the RPA on PBEsol's orbitals, for the free adsorbate, in the DFT code (3 atoms): 14 s on one H200."]}